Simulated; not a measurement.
{"formula": "TbPO4", "space_group": "I4_1/amd", "property": "relaxed structure and ground state", "method": {"name": "r²SCAN+rVV10", "program": "our DFT code", "in_general": "The crystal is relaxed with density functional theory in our DFT code, a plane-wave PAW code, using r²SCAN+rVV10, with spin. That is r²SCAN, a meta-GGA functional, with the nonlocal rVV10 term for dispersion forces. DFT starts from a learned potential's guess (PET-MAD or PET-OMat) where that lies near the starting structure, and from the starting structure too where the guess goes far. A few collinear magnetic orders are tried wherever a moment survives, and the relaxation keeps the starting symmetry unless such an order lowers it. All this is at 0 K, for perfectly ordered crystals, without zero-point energy, spin–orbit coupling or a Hubbard U.", "caveats": ["Holding 4f in the core leaves false steps in formation energy. Beyond La's own error against measurement, our sesquioxides in plain r²SCAN are bound too weakly by 0.4 eV for each Pr, 0.25 for Nd and 0.1 for Sm, and too strongly by up to 0.1 for Tb to Er and 0.2 for Tm.", "The steps are smaller in alloys. The energy above competing phases mostly cancels these steps. A frozen 4f shell overstates the lanthanides' contraction. In our r²SCAN tests against measured cells, insulators' volumes were typically 2% too large with Pr or Nd and 1 to 2% too small with Dy to Tm, against 0.5% too large with Y, La or Lu.", "Our PAW files hold the 4f electrons of Tb in the core, as those of a trivalent ion, so its 4f moments and levels are left out unless a method treats that shell by name."]}, "notes": ["Tb is calculated as trivalent, with its 4f electrons held in the core, so their moment and levels are left out. Its PAW file is pslibrary's, regenerated by Quantum ESPRESSO 7.5's atomic code with an added f projector that was set by agreement with VASP.", "Holding 4f in the core leaves false steps in formation energy. Beyond La's own error against measurement, our sesquioxides in plain r²SCAN are bound too weakly by 0.4 eV for each Pr, 0.25 for Nd and 0.1 for Sm, and too strongly by up to 0.1 for Tb to Er and 0.2 for Tm. Gd's and Lu's, with 4f in the valence, are 0.15 and 0.2 too weak on that scale. The steps are smaller in alloys. The energy above competing phases mostly cancels these steps. A frozen 4f shell overstates the lanthanides' contraction. In our r²SCAN tests against measured cells, insulators' volumes were typically 2% too large with Pr or Nd and 1 to 2% too small with Dy to Tm, against 0.5% too large with Y, La or Lu."], "structure": {"origin_choice": 2, "cell": {"a": 6.896, "c": 6.036}, "sites": [["Tb", "4a", 0, 0.75, 0.125], ["P", "4b", 0, 0.25, 0.375], ["O", "16h", 0, 0.075, 0.2163]], "relaxed_in": "r²SCAN+rVV10", "starting_structure": "a measured one from the Crystallography Open Database", "before_relaxation": {"space_group": "I4_1/amd", "origin_choice": 2, "cell": {"a": 6.931, "c": 6.061}, "sites": [["Tb", "4a", 0, 0.75, 0.125], ["P", "4b", 0, 0.25, 0.375], ["O", "16h", 0, 0.0764, 0.2175]]}}, "values": {"volume_Å3_per_atom": 11.96, "density_g_per_cm3": 5.87, "band_gap_eV": 6.69, "least_direct_gap_eV": 6.82, "magnetic_order_without_4f_moments": "none"}, "measured": ["Measured at an unlisted temperature: a = 6.931 Å and c = 6.061 Å (Ni et al., American Mineralogist 80, 21, 1995; COD 9001655). The relaxed volume is 1.4% smaller. In the measured cell, the relaxed fractional coordinates put every atom within 0.02 Å of its measured place."], "notes_on_the_results": {"notes": ["Relaxed TbPO₄: space group I4_1/amd, 12 atoms in the primitive cell, 11.96 Å³ per atom, 5.87 g/cm³", "Neighbours: Tb has 8 O (4 at 2.31 and 4 at 2.39 Å) [distorted TbO₈ triangular dodecahedron]. P has 4 O at 1.54 Å. O has 1 P at 1.54 Å and 2 Tb at 2.31 and 2.39 Å. The shortest Tb–Tb distance is 3.76 Å.", "Formation energy: −3.370 eV per atom, from hcp Tb (space group P6_3/mmc), black P (space group Cmce; measured enthalpies start from red P or else from white P, which lies higher) and O₂ molecules.", "Magnetism: no moments survive from a start with parallel spins. Tb's 4f moment is left out, since its 4f electrons are held in the core.", "Band gap (r²SCAN+rVV10): 6.69 eV, indirect, from Γ to a point near k = (0.33, 0.33, 0). The least direct gap is 6.82 eV, at Γ. Here k is in the reciprocal axes of the conventional cell."]}, "run_times": {"this_calculation": ["Our DFT code, r²SCAN+rVV10 single point, 2 runs (12 atoms): 15 s (256 k-points) and 18 s (4×4×4 k-mesh, spin-polarised) on 4 vCPUs.", "Our DFT code, r²SCAN+rVV10 relaxation (12 atoms, 4×4×4 k-mesh, 6 steps): 23 s on 4 vCPUs (AMD EPYC).", "Our DFT code, r²SCAN+rVV10 single point with band energies, 3 runs (12 atoms, 4×4×4 k-mesh): from 11 s (bands at 23 k-points) to 21 s (bands at 61 k-points) on 4 vCPUs (AMD EPYC), summing to 43 s.", "Together these used 6.6 vCPU-minutes."]}}